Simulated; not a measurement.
{"formula": "TiNiIr2", "space_group": "P4/mmm", "property": "Bader charges", "method": {"name": "r²SCAN, with Bader's analysis of the density", "program": "our DFT code", "known_error": "In our tests on over 100 crystals, our DFT code's and VASP's mean charges of an element differed by 0.01 e in the median, and by about 0.3 e at most, in perchlorates, where our DFT code's match a calculation with all the electrons."}, "notes": ["A Bader charge is not an oxidation state: in a salt it's usually smaller, and in an alloy it also counts how the atoms share the space.", "Our own script averages the atoms' charges, and gives any maximum of the density on a bond between two like atoms of a non-metal or metalloid to those atoms.", "Electrons between the atoms, as in an electride, count as an atom's unless the density has a maximum there.", "The values leave out spin–orbit coupling."], "values": {"mean_charges_e": {"Ti": 1.6, "Ni": 0.01, "Ir": -0.8}, "mean_basin_volumes_Å3": {"Ti": 8.3, "Ni": 10.8, "Ir": 17.2}}, "structure": {"cell": {"a": 3.843, "c": 3.625}, "sites": [["Ti", "1a", 0, 0, 0], ["Ni", "1c", 0.5, 0.5, 0], ["Ir", "2e", 0, 0.5, 0.5]], "relaxed_in": "r²SCAN", "starting_structure": "a calculated one from the Alexandria database"}, "ground_state": {"method": "r²SCAN", "program": "our DFT code", "energy_above_hull_meV_per_atom": 4, "magnetic_order": "none"}, "run_times": {"this_property": ["Our DFT code, r²SCAN single point with Bader charges (4 atoms, 3,744 k-points): 26 s on 4 vCPUs (AMD EPYC)."]}}